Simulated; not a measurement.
{"formula": "Y4InCBi", "space_group": "Cmcm", "property": "relaxed structure and formation energy", "method": {"name": "r²SCAN", "program": "our DFT code", "known_error": "On alloys and other crystals with few anions or none in our tests, it missed measured formation enthalpies by 0.05 eV per atom and volumes by 1.5% on average. Its competing phases and elements may have used any of our builds. Put on one zero, their energies agreed within 0.13 meV per atom in nine of ten, but about one magnetic run in fifty ended in another state."}, "notes": ["A learned potential took the relaxation's first steps, and DFT finished it. No distortion of lower symmetry was looked for, except any that an order of spins or orbitals brings, so the crystal may be unstable against one.", "The values with spin–orbit coupling rest on a further run, with no atom moved. All the others leave it out. In our tests on six compounds, our DFT code and VASP differed by 0.01 eV per atom on average in the coupling's effect on the formation energy.", "The hull is built from a list of measured and predicted phases of these elements, in the same method. Most of those were relaxed by a learned potential and then loosely by DFT, which in a few left the potential's cell as it was.", "In our tests the cohesive energies of 22 transition metals missed by 0.4 eV per atom on average, and a compound carries its elements' errors in proportion.", "Without spin–orbit coupling, which lowers free atoms of Tl, Pb, Bi and Po, the cohesive energy is too high.", "The states at the Fermi level are averaged over about 0.1 eV.", "A label such as Y1 counts that element's sites, in the structure's order.", "Our list of phases has no other structure of this formula, so none was compared."], "values": {"formation_energy_eV_per_atom": -0.757, "energy_above_hull_meV_per_atom": 59, "cohesive_energy_eV_per_atom": 4.87, "band_gap_eV": 0.0, "states_at_fermi_level_per_eV_per_atom": 0.11, "unenhanced_sommerfeld_coefficient_mJ_per_K2_per_mol_of_atoms": 0.26, "density_g_per_cm3": 6.17, "volume_Å3_per_atom": 26.57, "magnetic_order": "none", "formation_energy_with_spin_orbit_eV_per_atom": -0.746, "band_gap_with_spin_orbit_eV": 0.0, "states_at_fermi_level_with_spin_orbit_per_eV_per_atom": 0.11, "dimensions_of_bonding": 3, "is_polar": false, "nearest_neighbours_Å": {"Y–C": 2.41, "Y–In": 3.21, "Y–Bi": 3.23}, "neighbours": {"Y1": "1 C at 2.60 Å, 3 In (1 at 3.21 and 2 at 3.43 Å), 2 Bi at 3.42 Å and 4 Y at 3.53 Å", "Y2": "1 C at 2.47 Å, 3 Bi (1 at 3.23 and 2 at 3.41 Å), 2 In at 3.42 Å and 4 Y at 3.47 Å", "Y3": "2 C at 2.41 Å (180° apart), 2 In at 3.28 Å, 2 Bi at 3.33 Å and 8 Y (4 at 3.41, 2 at 3.47 and 2 at 3.53 Å)", "In": "9 Y at 3.21 to 3.43 Å", "C": "6 Y (4 at 2.41, 1 at 2.47 and 1 at 2.60 Å) [CY₆ octahedron]", "Bi": "9 Y at 3.23 to 3.42 Å"}, "lowest_mixture_of_other_formulas": [{"formula": "Y3InC", "space_group": "Pm-3m", "share_of_atoms": 0.714, "formation_energy_eV_per_atom": -0.691, "structure_is_from": "the Materials Project"}, {"formula": "YBi", "space_group": "Fm-3m", "share_of_atoms": 0.286, "formation_energy_eV_per_atom": -1.128, "structure_is_from": "the Materials Project"}], "energy_above_that_mixture_meV_per_atom": 59}, "structure": {"cell": {"a": 6.814, "b": 16.021, "c": 6.815}, "sites": [["Y", "4c", 0, 0.0888, 0.25], ["Y", "4c", 0, 0.4055, 0.25], ["Y", "8d", 0.25, 0.25, 0], ["In", "4c", 0, 0.8888, 0.25], ["C", "4c", 0, 0.2513, 0.25], ["Bi", "4c", 0, 0.6069, 0.25]], "relaxed_in": "r²SCAN", "before_relaxation": {"source": "a calculated one from the Alexandria database", "space_group": "Cmcm", "cell": {"a": 6.842, "b": 16.064, "c": 6.841}, "sites": [["Y", "4c", 0, 0.0898, 0.25], ["Y", "4c", 0, 0.4051, 0.25], ["Y", "8d", 0.25, 0.25, 0], ["In", "4c", 0, 0.8887, 0.25], ["C", "4c", 0, 0.2506, 0.25], ["Bi", "4c", 0, 0.6064, 0.25]]}}, "notes_on_the_results": {"notes": ["The formation energy is relative to hcp Y (ferromagnetic in r²SCAN, unlike the real metal; the moments lower that metal by about 40 meV per Y atom), tetragonal In, graphite and rhombohedral Bi.", "No lower state came from starting with parallel spins.", "It has no gap, as the valence and conduction bands overlap, by at least 0.32 eV.", "With spin–orbit coupling it has no gap, as the valence and conduction bands overlap by at least 0.21 eV. Without it there is none, as they overlap by at least 0.32 eV. The two overlaps come from different k-points, so a change in them needn't all be the coupling's."]}, "run_times": {"relaxation_and_ground_state": ["The learned potential PET-MAD, first guess at the structure, which DFT may not use (14 atoms): 19 s on 4 vCPUs (Intel Xeon).", "Our DFT code, r²SCAN single point, 2 runs (14 atoms): 8 s (90 k-points, light settings) and 17 s (36 k-points, spin-polarised) on 4 vCPUs (AMD EPYC).", "Our DFT code, r²SCAN single point, 3 runs (14 atoms): from 7 s (90 k-points, spin-polarised, light settings) to 11 s (270 k-points) on 16 vCPUs (AMD EPYC), summing to 25 s.", "Our DFT code, r²SCAN relaxation (14 atoms, 120 k-points, 6 steps): 13 s on 16 vCPUs (AMD EPYC).", "Our DFT code, r²SCAN single point with band energies, 3 runs (14 atoms, 120 k-points): from 8 s (bands at 25 k-points) to 26 s (bands at 385 k-points) on 16 vCPUs (AMD EPYC), summing to 49 s.", "Our DFT code, r²SCAN single point with band energies (14 atoms, 120 k-points, bands at 11 k-points): 13 s on 4 vCPUs (AMD EPYC).", "Our DFT code, r²SCAN single point with density of states (14 atoms, 75 k-points, 600-point k-mesh for the density of states): 14 s on 16 vCPUs (AMD EPYC).", "Our DFT code, r²SCAN+SOC single point with density of states (14 atoms, 75 k-points, 600-point k-mesh for the density of states): 3.9 min on 16 vCPUs (AMD EPYC).", "Our DFT code, r²SCAN+SOC single point with band energies (14 atoms, 75 k-points, bands at 14 k-points): 18 s on 16 vCPUs (AMD EPYC).", "Together these used 98 vCPU-minutes."]}}